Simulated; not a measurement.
{"formula": "AgIn(HPO4)2", "space_group": "P2_1/c", "property": "relaxed structure and formation energy", "method": {"name": "r²SCAN", "program": "dft", "known_error": "On oxides and halides in our tests, it missed measured formation enthalpies by 0.07 eV per atom and volumes by 1% on average. Its competing phases and elements may have used any of our builds. Put on one zero, their energies agreed within 0.13 meV per atom in nine of ten, but about one magnetic run in fifty ended in another state."}, "notes": ["A learned potential took the relaxation's first steps, and DFT finished it. No distortion of lower symmetry was looked for, except any that an order of spins or orbitals brings, so the crystal may be unstable against one.", "The hull is built from a list of measured and predicted phases of these elements, in the same method. Most of those were relaxed by a learned potential and then loosely by DFT, which in a few left the potential's cell as it was.", "In our tests the cohesive energies of 22 transition metals missed by 0.4 eV per atom on average, and a compound carries its elements' errors in proportion.", "A label such as H1 counts that element's sites, in the structure's order.", "Our list of phases has no other structure of this formula, so none was compared.", "r²SCAN puts Cu's and Ag's filled d levels too high, so such a compound's gap is typically 0.8 to 1.5 eV too narrow, and can close."], "structure": {"cell": {"a": 6.645, "b": 14.553, "c": 6.669, "beta": 95.55}, "sites": [["Ag", "4e", 0.2, 0.0703, 0.4847], ["In", "4e", 0.2355, 0.6076, 0.3777], ["H", "4e", 0.0489, 0.2179, 0.8034], ["H", "4e", 0.4526, 0.2379, 0.59], ["P", "4e", 0.2444, 0.1181, 0.9946], ["P", "4e", 0.2772, 0.6539, 0.8793], ["O", "4e", 0.0907, 0.0997, 0.1466], ["O", "4e", 0.17, 0.7464, 0.8491], ["O", "4e", 0.2056, 0.5986, 0.0549], ["O", "4e", 0.1861, 0.2081, 0.8701], ["O", "4e", 0.2439, 0.5944, 0.6926], ["O", "4e", 0.2587, 0.0383, 0.8469], ["O", "4e", 0.4496, 0.1435, 0.105], ["O", "4e", 0.4895, 0.173, 0.5687]], "relaxed_in": "r²SCAN", "before_relaxation": {"source": "a calculated one from the Materials Project", "space_group": "P2_1/c", "cell": {"a": 6.719, "b": 14.999, "c": 6.772, "beta": 96.62}, "sites": [["Ag", "4e", 0.2091, 0.0643, 0.4871], ["In", "4e", 0.2274, 0.6087, 0.38], ["H", "4e", 0.0634, 0.2167, 0.8141], ["H", "4e", 0.4477, 0.2318, 0.5707], ["P", "4e", 0.2512, 0.1142, 0.9985], ["P", "4e", 0.2679, 0.656, 0.8822], ["O", "4e", 0.099, 0.0997, 0.1506], ["O", "4e", 0.1633, 0.7468, 0.8546], ["O", "4e", 0.196, 0.6012, 0.0545], ["O", "4e", 0.2014, 0.2038, 0.8754], ["O", "4e", 0.2334, 0.5991, 0.6943], ["O", "4e", 0.2515, 0.0359, 0.8504], ["O", "4e", 0.4584, 0.1359, 0.1089], ["O", "4e", 0.4954, 0.1697, 0.5636]]}}, "values": {"formation_energy_eV_per_atom": -1.833, "energy_above_hull_meV_per_atom": 0, "cohesive_energy_eV_per_atom": 4.65, "band_gap_eV": 3.05, "gap_is_direct": false, "least_direct_gap_eV": 3.09, "density_g_per_cm3": 4.29, "volume_Å3_per_atom": 11.46, "magnetic_order": "none", "dimensions_of_bonding": 3, "is_polar": false, "nearest_neighbours_Å": {"H–O": 0.99, "P–O": 1.51, "In–O": 2.1, "Ag–O": 2.34}, "neighbours": {"Ag": "5 O at 2.34 to 2.71 Å [1 more O at 3.12 Å]", "In": "6 O at 2.10 to 2.17 Å [InO₆ octahedron, angles 81 to 100°]", "H1 and H2": "1 O at 0.99 Å, facing 1 O at 1.73 to 1.74 Å (O–H···O 165 to 169°)", "P1 and P2": "4 O at 1.51 to 1.58 Å", "O1 and O6": "1 P at 1.53 Å, 1 In at 2.14 to 2.16 Å and 1 Ag at 2.34 to 2.45 Å", "O2, O5 and O7": "1 P at 1.51 to 1.53 Å and 1 In at 2.10 to 2.17 Å (P–O–In 139 to 142°)", "O3": "1 P at 1.53 Å, 1 In at 2.15 Å (P–O–In 137°) and 2 Ag at 2.50 and 2.71 Å", "O4": "1 H at 0.99 Å and 1 P at 1.58 Å", "O8": "1 H at 0.99 Å, 1 P at 1.58 Å and 1 Ag at 2.46 Å (P–O–Ag 132°)"}, "shortest_distances_of_other_pairs_Å": {"Ag–Ag": 3.38, "Ag–In": 3.63}, "lowest_mixture_of_other_formulas": [{"formula": "AgInP2O7", "space_group": "P2_1/c", "share_of_atoms": 0.55, "formation_energy_eV_per_atom": -2.042, "structure_is_from": "the Materials Project"}, {"formula": "InPO4·2H2O", "space_group": "P2_1/c", "share_of_atoms": 0.257, "formation_energy_eV_per_atom": -1.663, "structure_is_from": "the Materials Project"}, {"formula": "(H3PO4)2·H2O", "space_group": "P2_1/c", "share_of_atoms": 0.136, "formation_energy_eV_per_atom": -1.527, "structure_is_from": "the Materials Project"}, {"formula": "Ag3PO4", "space_group": "C2/c", "share_of_atoms": 0.057, "formation_energy_eV_per_atom": -1.234, "structure_is_by_analogy": true}], "energy_above_that_mixture_meV_per_atom": -5}, "notes_on_the_results": {"notes": ["Through its 5 O, Ag shares edges with 1 Ag and 2 In, and corners with 5 P. Through its 6 O, In shares edges with 2 Ag, and corners with 6 P. Through its 4 O, P1 shares corners with 2 Ag and 3 In. Through its 4 O, P2 shares corners with 3 Ag and 3 In.", "The formation energy is relative to fcc Ag, tetragonal In, H₂ molecules, black P (measured enthalpies usually start from red P or else from white P, which lies higher) and O₂ molecules.", "The Ag₃PO₄ in the mixture lies 12 meV per atom below a measured form, which is in space group P-43n (COD 1007043).", "The relaxed crystal is itself among the listed phases, one from the Materials Project, and the Materials Project or the COD lists a sample in its space group.", "No moments survive from a start with parallel spins.", "The band gap is indirect, from the zone-boundary point k = (0, 0, 0.5) to Γ. The least direct gap lies at Γ. Here k is in the reciprocal axes of the conventional cell."]}, "run_times": {"relaxation_and_ground_state": ["The learned potential PET-MAD, first guess at the structure, which DFT may not use (56 atoms): 95 s on 4 vCPUs (AMD EPYC).", "r²SCAN single point, 2 runs (56 atoms): 16 s (16 k-points, spin-polarised) and 26 s (72 k-points) on 16 vCPUs (AMD EPYC).", "r²SCAN relaxation (56 atoms, 16 k-points, 7 steps): 25 s on 16 vCPUs (AMD EPYC).", "r²SCAN single point with band energies, 2 runs (56 atoms, 16 k-points): 15 s (bands at 21 k-points) and 50 s (bands at 87 k-points) on 16 vCPUs (AMD EPYC).", "Together these used 42 vCPU-minutes."]}}